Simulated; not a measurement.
{"formula": "Ca2ZnAl", "space_group": "P4/mmm", "property": "orbital make-up of the electronic states", "method": {"name": "r²SCAN, with Löwdin's projections of the states", "program": "our DFT code", "known_error": "In our tests on 61 crystals, our DFT code and VASP agreed within 0.05 eV on a centre and 1 point on a share nine times in ten, but another choice of orbitals often changes a share by 10 to 60% of itself, and typically moves a centre by 0.1 eV, or by 0.3 for an early metal's d and 0.7 for a metal's p."}, "notes": ["Our DFT code projects the states on free atoms' orbitals, made orthogonal by Löwdin's method, and our own script averages over energy, so counts and shares are approximate.", "A shell's centre is the mean energy of the middle 80% of its filled states, over all its element's atoms, and its marks are the means around their 10% and 90% points. Its count includes its share of the bonds, so a formally empty shell has one too.", "In our tests against measurement (in arXiv:1505.05245 and arXiv:2007.11150), r²SCAN put the d states of Zn and Cd 1.6 to 3.2 eV too high.", "Energies are from the Fermi level, and states are counted down to −17 eV. A shell may have gaps between its marks, so its centre is a mean and needn't be a level. Weight in a distant band can pull a mark far out, and the centre too.", "Densities of states are of both spins, and are converged to about 5%, except beside narrow peaks and in dips. Those at the Fermi level are averaged over about 0.1 eV, so beside a steep edge they take in its tail.", "The rest of the states lies in shells that aren't named, such as most elements' outer s, or in no orbital, as between the atoms. Most metals' empty p shells aren't projected on, so their neighbours' counts and shares take in part of that weight.", "The empty d shell of Ca is projected on for the shares, and not for the counts.", "The d shell of Ca is wide enough to take in part of the neighbours' states, so its weight at the Fermi level can be too high."], "values": {"filled_shells": {"Zn 3d": {"electrons_per_atom": 10.0, "centre_eV": -7.15, "lower_mark_eV": -7.2, "upper_mark_eV": -7.1}, "Al 3p": {"electrons_per_atom": 3.2, "centre_eV": -1.21, "lower_mark_eV": -3.6, "upper_mark_eV": -0.3}}, "states_at_the_fermi_level_per_eV_per_atom": 0.41, "mean_states_per_eV_per_atom_in_ranges_from_the_fermi_level": {"−1.5 to 0 eV": 0.65, "−0.3 to 0 eV": 0.58, "0 to 0.3 eV": 0.31, "0 to 1.5 eV": 0.43}, "shares_at_the_fermi_level_percent": {"Ca 3d": 40, "Al 3p": 35, "the rest": 25}, "states_at_the_fermi_level_per_eV_per_atom_of_its_element": {"Ca 3d": 0.33, "Zn 3d": 0.005, "Al 3p": 0.58}}, "structure": {"cell": {"a": 5.278, "c": 3.618}, "sites": [["Ca", "2e", 0, 0.5, 0.5], ["Zn", "1a", 0, 0, 0], ["Al", "1c", 0.5, 0.5, 0]], "relaxed_in": "r²SCAN", "starting_structure": "a calculated one from the Alexandria database"}, "ground_state": {"method": "r²SCAN", "program": "our DFT code", "energy_above_hull_meV_per_atom": 63, "magnetic_order": "none"}, "notes_on_the_results": {"notes": ["Within 1.5 eV of the Fermi level the density of states, per eV and atom and averaged over about 0.1 eV, is highest (0.94) at −0.85 eV. It stays above half of that from −1.28 to −0.08 eV. Within 1.5 eV of the Fermi level it is lowest (0.30) at +0.10 eV.", "The remaining notes are on the crystal's structure and ground state.", "Another structure of this formula, one from Alexandria in space group Amm2, lies 20 meV per atom below the crystal."]}, "run_times": {"this_property": ["Our DFT code, r²SCAN single point with density of states, 2 runs (4 atoms, 490 k-points, 3,042-point k-mesh for the density of states): 28 to 32 s each on 4 vCPUs (Intel Xeon).", "Of these, the runs added for the analysis of the shells (methods run: r²SCAN) used 2.1 vCPU-minutes.", "Of these, the runs added for the analysis of the Fermi level (methods run: r²SCAN) used 1.9 vCPU-minutes.", "A calculation may also rest on runs that weren't added for it."]}}